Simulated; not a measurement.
{"formula": "La3YMg4", "space_group": "P4/mmm", "property": "orbital make-up of the electronic states", "method": {"name": "r²SCAN, with Löwdin's projections of the states", "program": "our DFT code", "known_error": "In our tests on 61 crystals, our DFT code and VASP agreed within 0.05 eV on a centre and 1 point on a share nine times in ten, but another choice of orbitals often changes a share by 10 to 60% of itself, and typically moves a centre by 0.1 eV, or by 0.3 for an early metal's d and 0.7 for a metal's p."}, "notes": ["Our DFT code projects the states on free atoms' orbitals, made orthogonal by Löwdin's method, and our own script averages over energy, so counts and shares are approximate.", "A shell's centre is the mean energy of the middle 80% of its filled states, over all its element's atoms, and its marks are the means around their 10% and 90% points. Its count includes its share of the bonds, so a formally empty shell has one too.", "Energies are from the Fermi level, and states are counted down to −12 eV, or −17 for La 5d and Y 4d. A shell may have gaps between its marks, so its centre is a mean and needn't be a level. Weight in a distant band can pull a mark far out, and the centre too.", "Densities of states are of both spins, and are converged to about 5%, except beside narrow peaks and in dips. Those at the Fermi level are averaged over about 0.1 eV, so beside a steep edge they take in its tail.", "The rest of the states lies in shells that aren't named, such as most elements' outer s, or in no orbital, as between the atoms. Most metals' empty p shells aren't projected on, so their neighbours' counts and shares take in part of that weight.", "The d shells of La and Y are wide enough to take in part of the neighbours' states, so their weight in the filled states and at the Fermi level can be too high.", "The f shell of La is empty in the free atom, so its count is mixed in from other states, and its weight in the filled states and at the Fermi level depends much on the projection."], "caution": "The crystal's structure or ground state is in some doubt; see the notes after the results.", "structure": {"cell": {"a": 3.913, "c": 15.923}, "sites": [["La", "1a", 0, 0, 0], ["La", "2g", 0, 0, 0.2568], ["Y", "1b", 0, 0, 0.5], ["Mg", "2h", 0.5, 0.5, 0.1277], ["Mg", "2h", 0.5, 0.5, 0.3867]], "relaxed_in": "r²SCAN", "starting_structure": "a calculated one from the Alexandria database"}, "values": {"filled_shells": {"La 5d": {"electrons_per_atom": 2.8, "centre_eV": -1.1, "lower_mark_eV": -2.7, "upper_mark_eV": -0.2}, "La 4f": {"electrons_per_atom": 0.1, "centre_eV": -0.64, "lower_mark_eV": -1.8, "upper_mark_eV": -0.1}, "Y 4d": {"electrons_per_atom": 2.4, "centre_eV": -1.05, "lower_mark_eV": -2.7, "upper_mark_eV": -0.2}}, "states_at_the_fermi_level_per_eV_per_atom": 0.85, "mean_states_per_eV_per_atom_in_ranges_from_the_fermi_level": {"−1.5 to 0 eV": 0.91, "−0.3 to 0 eV": 0.96, "0 to 0.3 eV": 1.11, "0 to 1.5 eV": 1.0}, "shares_at_the_fermi_level_percent": {"La 5d": 57, "Y 4d": 18, "La 4f": 5, "the rest": 20}, "states_at_the_fermi_level_per_eV_per_atom_of_its_element": {"La 5d": 1.3, "La 4f": 0.11, "Y 4d": 1.24}}, "ground_state": {"method": "r²SCAN", "program": "our DFT code", "energy_above_hull_meV_per_atom": 4, "magnetic_order": "ferrimagnetic", "kind_of_order_is_decided_in_this_method": false}, "notes_on_the_results": {"notes": ["Within 1.5 eV of the Fermi level the density of states, per eV and atom and averaged over about 0.1 eV, is highest (1.67) at the upper end of that range. Within 1.5 eV of the Fermi level it is lowest (0.32) at +0.60 eV.", "The remaining notes are on the crystal's structure and ground state.", "The magnetic order is undecided, since the lowest states are too close to rank with confidence. DFT often gives a metal weak moments that the real one lacks, so this one's may not be real."]}, "run_times": {"this_property": ["Our DFT code, r²SCAN single point with density of states (8 atoms, 243 k-points, 1,445-point k-mesh for the density of states, spin-polarised): 38 s on 16 vCPUs (AMD EPYC)."]}}